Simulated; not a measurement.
{"formula": "Ru2FeSi", "space_group": "P4/mmm", "property": "magnetic ground state among collinear orders", "method": {"name": "r²SCAN", "program": "dft", "known_error": "On metals of V to Ni other than oxides and halides in our tests, it told rightly whether a magnet has a net moment or is an antiferromagnet in 82 of 96, made strong magnets' net moments 14% too large on average, and gave moments to 13 of 22 that have no magnetic order. Its competing phases and elements may have used any of our builds. Put on one zero, their energies agreed within 0.13 meV per atom in nine of ten, but about one magnetic run in fifty ended in another state."}, "notes": ["The moments are spins alone, and a site's is that within a sphere whose radius is about 0.4 of its atom's shortest bond.", "r²SCAN puts the magnetic metals Cr, Fe and Co too low in energy beside many of their compounds, so one that has been made can seem unstable, most of all where that element is among its competing phases.", "Plain r²SCAN's moments in the antiferromagnetic metals that we tested were about right where the measured ones are large, but 1 to 2 μB too high where those are about 2 μB or less. Plain r²SCAN also gives moments, small or large, to many metals that have no magnetic order."], "caution": "Some of these results are doubtful; see the notes after them.", "structure": {"cell": {"a": 4.139, "c": 2.943}, "sites": [["Ru", "2e", 0, 0.5, 0.5], ["Fe", "1a", 0, 0, 0], ["Si", "1c", 0.5, 0.5, 0]], "relaxed_in": "r²SCAN", "starting_structure": "a calculated one from the Open Quantum Materials Database"}, "values": {"magnetic_order": "antiferromagnetic", "kind_of_order_is_decided_in_this_method": true, "net_moment_μB_per_formula_unit": 0.0, "site_moments_μB": {"Fe": [3.14, -3.14]}, "list_of_orders": [{"order": "the ground state's order (spins opposed in none of the Fe–Fe pairs at 2.94 Å and all at 4.15 Å)", "energy_meV_per_magnetic_atom": -128}, {"order": "spins opposed in all of the Fe–Fe pairs at 2.94 Å and none at 4.15 Å", "energy_meV_per_magnetic_atom": -123}, {"order": "spins opposed in half of the Fe–Fe pairs at 2.94 Å and none at 4.15 Å", "energy_meV_per_magnetic_atom": -113}, {"order": "spins opposed in all of the Fe–Fe pairs at 2.94 Å and half at 4.15 Å", "energy_meV_per_magnetic_atom": -81}, {"order": "parallel spins", "energy_meV_per_magnetic_atom": 0}]}, "ground_state": {"method": "r²SCAN", "program": "dft", "energy_above_hull_meV_per_atom": 36}, "notes_on_the_results": {"notes": ["By their coarse meshes of k-points, the list's energies can be several meV off.", "The crystal lies 36 meV per atom above another structure of this formula, one from the Materials Project in space group Fm-3m.", "Spins are parallel out to 2.94 Å, and opposed in all of the Fe–Fe pairs at 4.14 Å and in all at 5.08 Å. The spins form alternating (110) layers, 2.9 Å apart.", "This is the lowest state found from 11 collinear starts. The list's distances and energies, per Fe, are from rougher runs with fewer k-points, on the structure relaxed from parallel spins. With the two compared states relaxed and with the full k-points, this state lies 134 meV per Fe below parallel spins. The list leaves out further states, from −63 up."]}}